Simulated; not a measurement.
{"formula": "ZrRu4Zn2Ge", "space_group": "P4/mmm", "property": "magnetic ground state among collinear orders", "method": {"name": "r²SCAN", "program": "dft", "known_error": "On metals with no moment on V to Ni or in an f shell in our tests, it told rightly whether a magnet has a net moment or is an antiferromagnet in 4 of 7, gave moments to 7 of 18 that have no magnetic order, and made weak magnets' moments several times too large. Its competing phases and elements may have used any of our builds. Put on one zero, their energies agreed within 0.13 meV per atom in nine of ten, but about one magnetic run in fifty ended in another state."}, "notes": ["The moments are spins alone, and a site's is that within a sphere whose radius is about 0.4 of its atom's shortest bond."], "caution": "Some of these results are doubtful; see the notes after them.", "structure": {"cell": {"a": 4.316, "c": 6.167}, "sites": [["Zr", "1a", 0, 0, 0], ["Ru", "4i", 0, 0.5, 0.2707], ["Zn", "1b", 0, 0, 0.5], ["Zn", "1c", 0.5, 0.5, 0], ["Ge", "1d", 0.5, 0.5, 0.5]], "relaxed_in": "r²SCAN", "starting_structure": "a calculated one from the Open Quantum Materials Database"}, "values": {"magnetic_order": "ferromagnetic", "kind_of_order_is_decided_in_this_method": false, "net_moment_μB_per_formula_unit": 1.1, "magnetisation_T": 0.11, "site_moments_μB": {"Zr": -0.05, "Ru": 0.28}, "spin_polarisation_at_fermi_level_percent": -30, "list_of_orders": [{"order": "parallel spins", "energy_meV_per_magnetic_atom": 0}, {"order": "spins opposed in all of the Ru–Ru pairs at 3.34 Å", "energy_meV_per_magnetic_atom": 1.5}, {"order": "no moments", "energy_meV_per_magnetic_atom": 3.8}]}, "ground_state": {"method": "r²SCAN", "program": "dft", "energy_above_hull_meV_per_atom": 98}, "notes_on_the_results": {"notes": ["By their coarse meshes of k-points, the list's energies can be several meV off.", "The polarisation is averaged over about 0.1 eV, and is negative since it favours the minority spin.", "The magnetic order is undecided, since the lowest states are too close to rank with confidence. One of them has opposed spins and no net moment, and the values are for another. DFT often gives a metal weak moments that the real one lacks, so this one's may not be real.", "This is the lowest state found from 14 collinear starts. The list's distances and energies, per Ru, are from rougher runs with fewer k-points, on the structure relaxed from parallel spins. With the two compared states relaxed and with the full k-points, the best other state, which has no moments, lies 4.7 meV per Ru higher. An order that turns over less often, as with two layers up and two down, or unevenly, as with one spin in four, lies closer to parallel spins, at +2.8 meV per Ru with the full k-points, but isn't counted as the best other state."]}}